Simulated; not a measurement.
{"material": "Bi₂Te₂Se on WSe₂", "family": "stacked monolayers of unlike semiconductors", "design": {"first": "WSe2", "second": "Bi2Te2Se"}, "what": "The band offsets of one monolayer on another. The barrier for an electron is the second sheet's conduction edge less the first's, and for a hole the first's valence edge less the second's. Where a sheet's two faces are of different elements, the one named last faces the other sheet. A polar sheet's free structure may be given either way up. No sheet's stability was tested. Structures are Cartesian, in Å.", "method": "The programs are VASP 6.6.1 (our patched build r9) and our DFT code, both without spin polarisation. Each free sheet is relaxed in r²SCAN+rVV10 in VASP, within its structure type, after a rough relaxation in PBEsol. Its band edges against the vacuum are from HSE06 in VASP, plus a shift by spin–orbit coupling. Its r²SCAN edges, which are given for comparison, are also VASP's, without the coupling. For WSe₂, the spin–orbit shift is from r²SCAN in VASP. For Bi₂Te₂Se, the spin–orbit shift is the difference between HSE06's bands with and without the coupling, in our DFT code. That sheet's bands are then interpolated onto a finer k-mesh, with the help of r²SCAN's bands with the coupling, also from our DFT code. A slightly strained common cell gives the spacing, the binding and the dipole that joining makes, which is added to the offsets. The stack is relaxed in r²SCAN+rVV10 in VASP, with no dipole correction. Its binding and dipole are from single points in r²SCAN+rVV10 in our DFT code, with a dipole correction and without spin–orbit coupling. The common cell stands for a twisted or incommensurate stack, on which the spacing and binding depend. The sheets' mixing of states and screening of each other are left out, as are excitons, and an alloy is one ordered cell. The check against measurements used only VASP, with spin–orbit shifts from r²SCAN, so the steps in our DFT code are untested against measurement.", "check_against_measurements": {"summary": "No barrier for electrons was scored against a measurement in this family. Five between dichalcogenides of Mo, W or Pt were missed by 0.07 eV on average (Baranowski 2017, Li 2021, Catanzaro 2023, Zhao 2024, Zhang 2025). The one that was found for another sheet, from MoS₂ into BN, is converted from two measurements for holes that disagree (Xing 2020, Huberich 2026), and the calculation is 1.3 eV under their mean. The barrier for holes failed its check, mostly through doubtful measurements that it missed by up to 2.8 eV, as from WSe₂ into SnS₂ (Zribi 2019). It was 0.4 to 0.5 eV too small into BN from three dichalcogenides (Ulstrup 2019, Sushko 2020, Magorrian 2022), and 0.4 too large from MoSe₂ into PbI₂ (Xiao 2020). From WS₂ into GaS it is 0.97 eV, against 0.58 for stoichiometric GaS and 0.92 for a sulphur-poor film (Lu 2021). The least change below is a guess from those misses. No binding energy was checked.", "properties": {"barrier for electrons": {"bar": "unchecked", "least_change_taken_as_resolved": "0.6 eV"}}, "failed": {"barrier for holes": "an error in a change of 1.12 eV, against a bar of 0.35 and 1.07 for predicting no change, mostly through three doubtful measurements among nine"}}, "caution": "Some of these results are doubtful; see the notes after them.", "first": {"name": "WSe2", "formula": "WSe2", "structure_type": "trigonal prisms, like MoS₂", "edges_against_the_facing_vacuum_eV": {"r2SCAN": {"valence": -5.308, "conduction": -3.622}, "HSE06": {"valence": -5.493, "conduction": -3.472}, "HSE06_with_spin_orbit_shift": {"valence": -5.248, "conduction": -3.527}}, "edges_in_this_cell's_zone": ["K", "K"], "gap_eV": 1.72, "least_direct_gap_eV": 1.72, "vacuum_rise_from_far_to_facing_side_eV": -0.0, "before_relaxing": {"symbols": ["Se", "W", "Se"], "cell": [[3.3667, 0.0, 0.0], [-1.68335, 2.915648, 0.0], [0.0, 0.0, 17.362545]], "positions": [[-0.0, 1.943765, 7.0], [0.0, 0.0, 8.681272], [-0.0, 1.943765, 10.362545]]}, "relaxed": {"symbols": ["Se", "W", "Se"], "cell": [[3.304491, 0.0, 0.0], [-1.652245, 2.861773, 0.0], [0.0, 0.0, 17.333978]], "positions": [[-0.0, 1.907849, 7.0], [-0.0, 0.0, 8.666989], [-0.0, 1.907849, 10.333978]]}}, "second": {"name": "Bi2Te2Se", "formula": "Bi2Te2Se", "structure_type": "five planes, like Bi₂Te₃", "edges_against_the_facing_vacuum_eV": {"r2SCAN": {"valence": -5.644, "conduction": -4.463}, "HSE06": {"valence": -5.813, "conduction": -4.451}, "HSE06_with_spin_orbit_shift": {"valence": -5.609, "conduction": -5.103}}, "edges_in_this_cell's_zone": ["0.14 Å⁻¹ from Γ", "Γ"], "gap_eV": 0.506, "least_direct_gap_eV": 0.747, "vacuum_rise_from_far_to_facing_side_eV": 0.0, "before_relaxing": {"symbols": ["Te", "Bi", "Se", "Bi", "Te"], "cell": [[4.5, 0.0, 0.0], [-2.25, 3.897114, 0.0], [0.0, 0.0, 19.19308]], "positions": [[0.0, 0.0, 7.0], [0.0, 2.598076, 8.5], [2.25, 1.299038, 9.59654], [0.0, 0.0, 10.69308], [0.0, 2.598076, 12.19308]]}, "relaxed": {"symbols": ["Te", "Bi", "Se", "Bi", "Te"], "cell": [[4.287766, 0.0, 0.0], [-2.143883, 3.713314, 0.0], [0.0, 0.0, 21.246226]], "positions": [[0.0, 0.0, 7.0], [0.0, 2.475543, 8.760946], [2.143883, 1.237771, 10.623113], [-0.0, 0.0, 12.48528], [0.0, 2.475543, 14.246226]]}}, "alignment": "type II, with electrons in Bi₂Te₂Se and holes in WSe₂, 0.18 eV apart", "barriers_from_first_into_second_eV": {"electron": -1.539, "hole": 0.325}, "stack": {"principal_strains": [[-0.0095, -0.0095], [0.0098, 0.0098]], "spacing_A": 3.616, "rigid_binding_meV_per_A2": 15.08, "rise_of_second_sheet_by_the_dipole_eV": 0.036, "before_relaxing": {"symbols": ["Se", "W", "Se", "Se", "W", "Se", "Se", "W", "Se", "Se", "W", "Se", "Se", "W", "Se", "Se", "W", "Se", "Se", "W", "Se", "Te", "Bi", "Se", "Bi", "Te", "Te", "Bi", "Se", "Bi", "Te", "Te", "Bi", "Se", "Bi", "Te", "Te", "Bi", "Se", "Bi", "Te"], "cell": [[8.6596, 0.0, 0.0], [4.329801, 7.499434, 0.0], [0.0, 0.0, 28.009204]], "positions": [[8.659601, 4.999623, 7.0], [7.422515, 6.428087, 8.666989], [8.659601, 4.999623, 10.333978], [3.092715, 3.928275, 7.0], [10.515229, 5.356739, 8.666989], [3.092715, 3.928275, 10.333978], [6.185429, 2.856927, 7.0], [4.948343, 4.285391, 8.666989], [6.185429, 2.856927, 10.333978], [9.278144, 1.78558, 7.0], [8.041058, 3.214043, 8.666989], [9.278144, 1.78558, 10.333978], [3.711258, 0.714232, 7.0], [2.474172, 2.142696, 8.666989], [3.711258, 0.714232, 10.333978], [11.133773, 7.142319, 7.0], [5.566886, 1.071348, 8.666989], [11.133773, 7.142319, 10.333978], [5.566887, 6.070971, 7.0], [0.0, 0.0, 8.666989], [5.566887, 6.070971, 10.333978], [2.4749, 3.919717, 21.009204], [4.639801, 2.669811, 19.248258], [2.4749, 1.419906, 17.386091], [2.4749, 3.919717, 15.523924], [4.639801, 2.669811, 13.762978], [6.8047, 3.919717, 21.009204], [8.969601, 2.669811, 19.248258], [6.8047, 1.419906, 17.386091], [6.8047, 3.919717, 15.523924], [8.969601, 2.669811, 13.762978], [0.31, 0.17, 21.009204], [6.804701, 6.419529, 19.248258], [4.6398, 5.169623, 17.386091], [0.31, 0.17, 15.523924], [6.804701, 6.419529, 13.762978], [4.6398, 0.17, 21.009204], [11.134501, 6.419529, 19.248258], [8.9696, 5.169623, 17.386091], [4.6398, 0.17, 15.523924], [11.134501, 6.419529, 13.762978]]}, "relaxed": {"symbols": ["Se", "W", "Se", "Se", "W", "Se", "Se", "W", "Se", "Se", "W", "Se", "Se", "W", "Se", "Se", "W", "Se", "Se", "W", "Se", "Te", "Bi", "Se", "Bi", "Te", "Te", "Bi", "Se", "Bi", "Te", "Te", "Bi", "Se", "Bi", "Te", "Te", "Bi", "Se", "Bi", "Te"], "cell": [[8.6596, 0.0, 0.0], [4.329801, 7.499434, 0.0], [0.0, 0.0, 28.188533]], "positions": [[8.658809, 5.000545, 7.002084], [7.422641, 6.426822, 8.685055], [8.660168, 4.99991, 10.368986], [3.091741, 3.928062, 7.003803], [10.512549, 5.356319, 8.682092], [3.089729, 3.929889, 10.366483], [6.185942, 2.858647, 7.002369], [4.946782, 4.282983, 8.683], [6.190829, 2.857016, 10.36227], [9.279183, 1.786599, 7.000919], [8.042764, 3.215946, 8.681567], [9.280105, 1.778914, 10.35228], [3.709837, 0.712961, 7.0036], [2.476475, 2.142496, 8.682334], [3.711098, 0.713527, 10.366563], [11.131066, 7.142038, 7.0], [5.564071, 1.074433, 8.67949], [11.132453, 7.149241, 10.34875], [5.568178, 6.068246, 7.002078], [-0.000166, -0.002072, 8.674795], [5.55982, 6.068663, 10.35861], [2.475678, 3.91983, 21.188188], [4.639889, 2.669668, 19.443727], [2.476569, 1.416764, 17.583415], [2.475358, 3.920811, 15.729583], [4.636774, 2.669713, 13.971722], [6.804862, 3.918939, 21.188252], [8.968546, 2.669463, 19.442362], [6.80936, 1.421514, 17.583063], [6.806121, 3.919813, 15.727257], [8.965734, 2.678441, 13.979214], [0.309986, 0.170039, 21.188533], [6.804892, 6.420317, 19.441503], [4.640316, 5.17286, 17.583351], [0.311043, 0.169532, 15.729666], [6.812751, 6.421751, 13.973879], [4.639886, 0.170538, 21.188242], [11.135245, 6.419123, 19.442461], [8.970427, 5.170634, 17.584518], [4.637084, 0.169492, 15.728201], [11.134228, 6.409015, 13.982655]]}}, "notes_on_the_results": {"warnings": ["One barrier is too near zero for this method to settle the type of alignment."]}, "run_times": ["HSE06 bands of a free sheet in our DFT code, on 12×12 k-points (5 atoms): 20 s on 16 vCPUs (Intel Xeon).", "HSE06 bands of a free sheet with spin–orbit coupling in our DFT code, on 12×12 k-points (5 atoms): 940 s on 16 vCPUs (Intel Xeon).", "r²SCAN bands of a free sheet with spin–orbit coupling in our DFT code, on 24×24 k-points (5 atoms): 44 s on 16 vCPUs (AMD EPYC).", "single point in r²SCAN+rVV10, in our DFT code, 3 runs (20 to 41 atoms): 50 to 84 s each on 8 vCPUs (Intel Xeon)."]}